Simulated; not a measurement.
{"formula": "CaMg(CO3)2", "space_group": "R-3", "property": "the elastic constants, and the bulk, shear and Young's moduli, in a hybrid", "method": {"name": "small strains in a hybrid, starting from the crystal as relaxed in r²SCAN0", "program": "dft", "run_in": "r²SCAN0", "as_run": ["The DFT code strained the relaxed crystal in r²SCAN0. Its stresses are corrected for a coarse k-mesh by runs of r²SCAN."], "by_quantity": ["bulk modulus: r²SCAN0, Hill's mean"], "in_general": "The crystal is strained slightly along each independent direction, in the hybrid that relaxed it and its own magnetic order. Each cell's atoms are relaxed on a coarse k-mesh, and r²SCAN's change of stress on a fine one corrects for that, except in a magnetic or correlated insulator, or where a strain nearly closes r²SCAN's gap. The moduli are Hill's means at 0 K. The DFT code relaxes the crystal and each strained cell's atoms, and gives the stresses. Our own scripts combine them and fit the constants."}, "notes": ["The DFT code strained the relaxed crystal in r²SCAN0. Its stresses are corrected for a coarse k-mesh by runs of r²SCAN."], "structure": {"cell": {"a": 4.782, "c": 15.901}, "sites": [["Ca", "3a", 0, 0, 0], ["Mg", "3b", 0, 0, 0.5], ["C", "6c", 0, 0, 0.2425], ["O", "18f", 0.0345, 0.282, 0.2436]], "relaxed_in": "r²SCAN0", "starting_structure": "a measured one from the Crystallography Open Database"}, "values": {"bulk_modulus_in_GPa": 103, "shear_modulus_in_GPa": 50, "Young's_modulus_in_GPa": 129}, "notes_on_the_results": {"notes": ["Elastic constants in GPa (atoms relaxed under strains of about 1%, x along a and y in the plane of a and b): C₁₁ = 222, C₁₂ = 74.2, C₁₃ = 64.3, C₃₃ = 121, C₄₄ = 44.6, C₁₄ = 22.0, C₁₅ = −14.6.", "A polycrystal, by Hill's mean: bulk modulus 103 GPa, shear modulus 50.1 GPa, Young's modulus 129 GPa, Poisson's ratio 0.29.", "Held at the hybrid's lattice and not its own, and with its atoms relaxed, r²SCAN gives a bulk modulus of 106 GPa and a shear modulus of 48.8 GPa."]}, "run_times": {"this_calculation": ["r²SCAN relaxation in a fixed cell for the elastic constants, 5 runs (10 atoms, 196 k-points): from 7 s (6 steps) to 37 s (5 steps) on 16 vCPUs (AMD EPYC), summing to 96 s.", "r²SCAN0 relaxation in a fixed cell for the elastic constants, 4 runs (10 atoms, 32 k-points): from 59 s (5 steps) to 92 s (6 steps) on 16 vCPUs (AMD EPYC), summing to 4.9 min.", "r²SCAN single point for the elastic constants, 8 runs (10 atoms): from 3 s (32 k-points) to 7 s (196 k-points) on 4 vCPUs (AMD EPYC), summing to 40 s.", "Together these used 1.8 vCPU-hours."]}}